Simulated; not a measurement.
{"formula": "LaCoIn5", "space_group": "P4/mmm", "property": "surface energy and work function", "of": {"face": "(0 0 1)", "terminations": ["LaIn, with 2 In at 2.39 Å beneath it as cut", "2 In, with Co at 1.43 Å beneath it as cut"]}, "method": {"name": "r²SCAN on a slab", "program": "dft", "known_error": "In our r²SCAN tests on four faces of Fe and Ni, work functions were 0.25 to 1.0 eV too low, and Fe's mean surface energy matched measurement; other magnets' are untested."}, "notes": ["The slab was started in the crystal's magnetic order, and no other was tried at the face.", "The surface stress is rough: in our test on one face of a metal, it went from 0.8 to 1.9 N/m with the mesh and the thickness.", "The moments are sizes, for each element's outermost atoms, however deep those lie. Each is within a sphere whose radius is about 0.4 of its atom's shortest bond, so a change in that bond at the face changes the value by that alone.", "The cut breaks 18.5 In–In (3.33 Å) and 18.5 La–In (3.33 Å) bonds per nm², for the two new faces together.", "The slab's two sides differ, so its energy and stress are their means, and any pair of numbers is in the order of the terminations.", "The slab is bare and stoichiometric. A learned potential (PET-OMat) chose its cut and starting positions, from which r²SCAN relaxed it, with its middle held. A reconstruction may have been missed, and no other thickness was tried.", "The remaining notes are on the crystal's structure and ground state.", "r²SCAN puts the magnetic metals Cr, Fe and Co too low in energy beside many of their compounds, so one that has been made can seem unstable, most of all where that element is among its competing phases."], "caution": "The crystal's structure or ground state is in some doubt; see the notes after the results.", "structure": {"cell": {"a": 4.644, "c": 7.643}, "sites": [["La", "1a", 0, 0, 0], ["Co", "1b", 0, 0, 0.5], ["In", "1c", 0.5, 0.5, 0], ["In", "4i", 0, 0.5, 0.3124]], "relaxed_in": "r²SCAN", "starting_structure": "a calculated one from the Materials Project", "slab": {"atoms": 28, "thickness_A": 15.3, "surface_cell": {"a": 6.57, "b": 6.57, "gamma": 90.0}}}, "values": {"mean_surface_energy_J_per_m2": 0.8, "work_function_eV": [2.99, 4.17], "mean_tensile_surface_stress_averaged_over_directions_N_per_m": 1.1, "outer_atoms_move_out_from_slab_middle_A": [{"La": -0.07, "In": -0.23}, {"In": 0.14}], "moment_within_spheres_of_topmost_atoms_μB": [{"Co": 0.92}, {"Co": 1.52}], "their_moment_within_spheres_in_the_crystal_μB": [{"Co": 0.89}, {"Co": 0.89}]}, "ground_state": {"method": "r²SCAN", "program": "dft", "energy_above_hull_meV_per_atom": 16, "magnetic_order": "antiferromagnetic"}, "notes_on_the_results": {"notes": ["The remaining notes are on the crystal's structure and ground state.", "Only some starts reach its moments, and DFT often gives such a metal moments that the real one lacks, so this one's may not be real."]}, "run_times": {"this_property": ["The learned potential PET-OMat, first guess at the structure, which DFT may not use (14 atoms): 10 s on 4 vCPUs (AMD EPYC).", "The learned potential PET-OMat, screening and relaxations of candidate slabs, 4 runs (at most 96 atoms): from 33 s (1 face) to 3.0 min (12 faces) on 16 vCPUs, summing to 4.9 min.", "r²SCAN relaxation in a fixed cell, 5 runs (spin-polarised, cell with vacuum): from 76 s (28 atoms, 36 k-points, 5 steps) to 4.6 min (42 atoms, 20 k-points, 7 steps) on 16 vCPUs (AMD EPYC), summing to 15 min.", "r²SCAN single point, 8 runs (spin-polarised): from 28 s (14 atoms, 9×9×9 k-mesh) to 3.9 min (42 atoms, 49 k-points, cell with vacuum) on 16 vCPUs (AMD EPYC), summing to 18 min.", "Together these used 10 vCPU-hours.", "These runs were for 5 cuts of its faces together."]}}